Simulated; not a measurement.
{"formula": "BN", "crystal": "cubic BN", "space_group": "F-43m", "property": "how much a point defect lowers the lattice thermal conductivity", "of": {"defect": "Sb on B's site", "site": "4a (0, 0, 0)", "charge": 2, "unpaired_electrons": 0, "guest's_distance_from_that_site_in_r²SCAN_Å": 0.0, "masses_amu": {"Sb": 121.8, "B": 10.8}, "1e20_per_cm3_as_percent_of_the_atoms": 0.059}, "series": ["Defects on B's site in cubic BN, at a charge of +2, as scatterers of heat", "Sb on B's site in cubic BN, at each charge, as a scatterer of heat", "Sb on B's site in different crystals, at a charge of +2, as a scatterer of heat"], "method": {"programs": "VASP 6.6.1 for the forces, phono3py 4.13 for three-phonon scattering and the Boltzmann equation, FourPhonon 1.3 for four-phonon scattering, and our own scripts for the sum over the three lowest branches, isotope scattering (by Tamura's formula), relaxations, force constants and T-matrix", "steps": ["The defect's spin and starting structure were taken from a separate search of ours in VASP, among several structures. By that search's energies in r²SCAN, set against HSE06's band edges, this is its stable charge for Fermi levels from 0 to 3.94 eV above the valence-band top, in a gap of 5.79 eV.", "It was relaxed in r²SCAN in supercells of 64 and 216 sites, and from r²SCAN's structure in HSE06 and in PBEsol in 64, each at that method's own lattice constants, in a uniform background charge. Since one k-point can distort a defect in the small supercell, r²SCAN relaxed it there with 4 symmetric ones, and the force that one alone then leaves was taken out of the other two methods' relaxations. Its distances and stretching constants are given for the large supercell in r²SCAN, and for the small one in the other two.", "In each of those, force constants were calculated for the guest and its first neighbours, and for any far-moved or spin-bearing atoms and their neighbours, by moves of ±0.02 Å, with symmetry used for equivalent atoms. In r²SCAN's small supercell that was done for the nearest 17 atoms, out to about the second neighbours, and every method takes the outer ones' part from there. HSE06 and PBEsol take the change from the small supercell to the large one from r²SCAN. Further out, to about 7 Å, the change in the force constants comes from the defect's strain and the pure crystal's third-order constants.", "Each phonon's rate of scattering is the T-matrix's, which holds to all orders for one defect in an endless crystal (after Mingo and others, 2010). It's averaged over the defect's orientations, multiplied by the concentration, and added to the phonon's other rates. A rate that is given for a frequency is a weighted mean over the phonons within about 12% of it, each scaled to it as the fourth power (or within about 20% and as the square, for the pure crystal's). So near a sharp resonance it can be far from the rate at that very frequency. Mass and bonds interfere, so their separate parts don't add up to the whole. A resonance here is a frequency at which one scattering channel's phase shift rises through an odd multiple of π/2, where that channel scatters as strongly as it can. It may be sharp or very broad, and is counted only if the shift goes on by at least 0.1π before it falls back. The shifts are found with the crystal's spectrum smoothed over about 0.2% of its highest frequency, so a resonance that needs a sharper feature of that spectrum, such as a flat band's edge, isn't counted. In 200 tests on coarser grids of frequencies and wavevectors, 96% gave the same result within 3%. In the others the lowest resonance moved by up to 60%, or was found on only one grid.", "The pure crystal was relaxed in each method, at 0 K and with no thermal expansion. HSE06's was relaxed in r²SCAN with the hybrid's change in the forces and stress added, as found in a supercell of 64 atoms.", "Its harmonic force constants come from moving each atom by ±0.02 Å, in r²SCAN in a supercell of 216 atoms. HSE06's and PBEsol's are those, plus the method's own difference from r²SCAN in 64 atoms. Each supercell has one k-point, away from Γ, and a cutoff of 420 eV. The dipoles' long-range part has VASP's Born charges in PBEsol, and the electronic permittivity in r²SCAN from our DFT code. It's multiplied by 0.97 in HSE06 and 0.83 in PBEsol, as fitted to their distant force constants.", "Its third- and fourth-order constants were fitted to the forces in small, randomly shaken supercells, in r²SCAN and in PBEsol. HSE06 has no fit of its own. It takes r²SCAN's, with the third order multiplied by 1.06, the ratio of the two methods' cubic forces in one shaken supercell.", "The conductivity is the lattice's alone, with three-phonon, four-phonon and natural isotope scattering, and is a mean over directions unless one is named. Relaxation times were summed over a mesh of 29,791 wavevectors, except in the three lowest branches, which our own script summed over 6,000 distinct ones that crowd towards Γ. There the three- and four-phonon rates are interpolated, with the three-phonon ones near Γ calculated on meshes two and four times as fine. For longer waves than were calculated, both are taken to fall as the square of the frequency. What the full solution of the Boltzmann equation adds to the relaxation times' result was taken from a mesh of 9,261 wavevectors, and the tunnelling between branches was added."], "known_error": "This method missed our pass mark against measurements at 300 K. For 11 impurities that give few free carriers, r²SCAN's added thermal resistivity is typically off by a factor of 1.6, either way, where the mark was 1.5. The worst three are off by 2.5 to 3, and the conductivity itself typically by 22%. Of 21 pairs of their samples that differ clearly, 15 are in the right order. A twelfth impurity gave no result. It's much worse for dopants that give free carriers. For five in Si, 3C-SiC and GaN, the measured added resistivity is typically four times r²SCAN's, and can be far more, probably because the carriers' own scattering is left out. So these values aren't those of a crystal with that many free carriers. The change in the force constants is cut off beyond the nearest atoms, in every method alike. Against r²SCAN's own forces for a frozen sound wave, on ten dopants, that put the bonds' part of the scattering off by about 10% in the middle of the acoustic band, and by a typical factor of 1.5 (2.7 at worst) at the lowest frequencies tested, either way. Against published calculations of 12 defects, r²SCAN's added resistivity is within 40% for nine. For three shallow dopants it's about two to four times smaller than theirs, which we haven't explained."}, "results": {"r²SCAN": {"mean_conductivity_at_300_K_without_free_carriers_W_per_m_K": {"pure": 788, "1e17 per cm³": 782, "1e18 per cm³": 747, "1e19 per cm³": 605, "1e20 per cm³": 288, "1e21 per cm³": 72.4}, "defects_per_cm3_that_lower_it_by": {"a tenth": 2.6e+18, "half": 4.9e+19}, "with_1e20_defects_per_cm3": {"fall_at_300_K_percent": 63, "added_thermal_resistivity_at_300_K_m_K_per_kW": 2.2, "conductivity_at_300_K_with_part_of_the_scattering_W_per_m_K": {"the change of mass alone": 319, "the change of the bonds alone": 415}, "other_conductivities_W_per_m_K": {"at 200 K": {"pure": 1530, "with_defects": 340}, "at 400 K": {"pure": 588, "with_defects": 274}, "at 600 K": {"pure": 414, "with_defects": 242}, "with boundaries that limit free paths to 20 nm, at 300 K": {"pure": 67.5, "with_defects": 55.7}, "with boundaries that limit free paths to 100 nm, at 300 K": {"pure": 216, "with_defects": 133}, "with boundaries that limit free paths to 1000 nm, at 300 K": {"pure": 535, "with_defects": 215}}, "below_which_half_of_the_heat_is_carried_by_relaxation_times_at_300_K": {"frequency_THz": {"pure": 11}, "free_path_nm": {"pure": 270}}, "mean_scattering_rates_of_phonons_at_300_K_per_ns": {"3 THz": {"by_the_defects": 3.8, "by_their_mass_alone": 2.8, "by_their_bonds_alone": 0.17, "in_the_pure_crystal": 5.4}, "4 THz": {"by_the_defects": 27, "by_their_mass_alone": 15, "by_their_bonds_alone": 0.58, "in_the_pure_crystal": 9.0}, "6 THz": {"by_the_defects": 910, "by_their_mass_alone": 660, "by_their_bonds_alone": 3.6, "in_the_pure_crystal": 19}, "8 THz": {"by_the_defects": 110, "by_their_mass_alone": 250, "by_their_bonds_alone": 15, "in_the_pure_crystal": 27}, "12 THz": {"by_the_defects": 75, "by_their_mass_alone": 66, "by_their_bonds_alone": 160, "in_the_pure_crystal": 39}, "16 THz": {"by_the_defects": 110, "by_their_mass_alone": 57, "by_their_bonds_alone": 130, "in_the_pure_crystal": 69}}}, "lowest_resonance": {"frequency_THz": 5.6}, "the_guest's_neighbours": [{"to": "4 N", "distance_Å": 1.87, "stretching_constant_eV_per_Å2": 32.7}], "B's_neighbours_in_the_pure_crystal": [{"to": "4 N", "distance_Å": 1.56, "stretching_constant_eV_per_Å2": 9.3}], "principal_stiffnesses_against_moving_that_atom_alone_eV_per_Å2": {"Sb": [55.3, 55.3, 55.3], "B in the pure crystal": [33.1, 33.1, 33.1]}}, "HSE06": {"mean_conductivity_at_300_K_without_free_carriers_W_per_m_K": {"pure": 879, "1e17 per cm³": 871, "1e18 per cm³": 829, "1e19 per cm³": 663, "1e20 per cm³": 312, "1e21 per cm³": 79.5}, "defects_per_cm3_that_lower_it_by": {"a tenth": 2.3e+18, "half": 4.6e+19}, "with_1e20_defects_per_cm3": {"fall_at_300_K_percent": 65, "added_thermal_resistivity_at_300_K_m_K_per_kW": 2.1, "conductivity_at_300_K_with_part_of_the_scattering_W_per_m_K": {"the change of mass alone": 339, "the change of the bonds alone": 463}, "other_conductivities_W_per_m_K": {"at 200 K": {"pure": 1720, "with_defects": 371}, "at 400 K": {"pure": 651, "with_defects": 297}, "at 600 K": {"pure": 460, "with_defects": 264}, "with boundaries that limit free paths to 20 nm, at 300 K": {"pure": 69.4, "with_defects": 57.5}, "with boundaries that limit free paths to 100 nm, at 300 K": {"pure": 226, "with_defects": 139}, "with boundaries that limit free paths to 1000 nm, at 300 K": {"pure": 579, "with_defects": 227}}, "below_which_half_of_the_heat_is_carried_by_relaxation_times_at_300_K": {"frequency_THz": {"pure": 11}, "free_path_nm": {"pure": 310}}, "mean_scattering_rates_of_phonons_at_300_K_per_ns": {"3 THz": {"by_the_defects": 3.6, "by_their_mass_alone": 2.6, "by_their_bonds_alone": 0.16, "in_the_pure_crystal": 4.7}, "4 THz": {"by_the_defects": 25, "by_their_mass_alone": 13, "by_their_bonds_alone": 0.52, "in_the_pure_crystal": 8.4}, "6 THz": {"by_the_defects": 980, "by_their_mass_alone": 560, "by_their_bonds_alone": 3.2, "in_the_pure_crystal": 16}, "8 THz": {"by_the_defects": 120, "by_their_mass_alone": 280, "by_their_bonds_alone": 14, "in_the_pure_crystal": 23}, "12 THz": {"by_the_defects": 75, "by_their_mass_alone": 69, "by_their_bonds_alone": 150, "in_the_pure_crystal": 35}, "16 THz": {"by_the_defects": 100, "by_their_mass_alone": 58, "by_their_bonds_alone": 130, "in_the_pure_crystal": 65}}}, "lowest_resonance": {"frequency_THz": 5.7}, "the_guest's_neighbours": [{"to": "4 N", "distance_Å": 1.85, "stretching_constant_eV_per_Å2": 35.3}], "B's_neighbours_in_the_pure_crystal": [{"to": "4 N", "distance_Å": 1.56, "stretching_constant_eV_per_Å2": 10.5}], "principal_stiffnesses_against_moving_that_atom_alone_eV_per_Å2": {"Sb": [57.1, 57.1, 57.1], "B in the pure crystal": [34.8, 34.8, 34.8]}}, "PBEsol": {"mean_conductivity_at_300_K_without_free_carriers_W_per_m_K": {"pure": 844, "1e17 per cm³": 837, "1e18 per cm³": 798, "1e19 per cm³": 643, "1e20 per cm³": 305, "1e21 per cm³": 77.5}, "defects_per_cm3_that_lower_it_by": {"a tenth": 2.4e+18, "half": 4.8e+19}, "with_1e20_defects_per_cm3": {"fall_at_300_K_percent": 64, "added_thermal_resistivity_at_300_K_m_K_per_kW": 2.1, "conductivity_at_300_K_with_part_of_the_scattering_W_per_m_K": {"the change of mass alone": 330, "the change of the bonds alone": 436}, "other_conductivities_W_per_m_K": {"at 200 K": {"pure": 1640, "with_defects": 362}, "at 400 K": {"pure": 626, "with_defects": 289}, "at 600 K": {"pure": 436, "with_defects": 253}, "with boundaries that limit free paths to 20 nm, at 300 K": {"pure": 69.5, "with_defects": 57.5}, "with boundaries that limit free paths to 100 nm, at 300 K": {"pure": 225, "with_defects": 139}, "with boundaries that limit free paths to 1000 nm, at 300 K": {"pure": 566, "with_defects": 225}}, "below_which_half_of_the_heat_is_carried_by_relaxation_times_at_300_K": {"frequency_THz": {"pure": 11}, "free_path_nm": {"pure": 290}}, "mean_scattering_rates_of_phonons_at_300_K_per_ns": {"3 THz": {"by_the_defects": 4.3, "by_their_mass_alone": 3.0, "by_their_bonds_alone": 0.18, "in_the_pure_crystal": 5.2}, "4 THz": {"by_the_defects": 34, "by_their_mass_alone": 16, "by_their_bonds_alone": 0.62, "in_the_pure_crystal": 9.2}, "6 THz": {"by_the_defects": 660, "by_their_mass_alone": 700, "by_their_bonds_alone": 4.0, "in_the_pure_crystal": 17}, "8 THz": {"by_the_defects": 97, "by_their_mass_alone": 230, "by_their_bonds_alone": 18, "in_the_pure_crystal": 23}, "12 THz": {"by_the_defects": 74, "by_their_mass_alone": 64, "by_their_bonds_alone": 180, "in_the_pure_crystal": 37}, "16 THz": {"by_the_defects": 100, "by_their_mass_alone": 60, "by_their_bonds_alone": 120, "in_the_pure_crystal": 69}}}, "lowest_resonance": {"frequency_THz": 5.4}, "the_guest's_neighbours": [{"to": "4 N", "distance_Å": 1.87, "stretching_constant_eV_per_Å2": 32.7}], "B's_neighbours_in_the_pure_crystal": [{"to": "4 N", "distance_Å": 1.56, "stretching_constant_eV_per_Å2": 10.0}], "principal_stiffnesses_against_moving_that_atom_alone_eV_per_Å2": {"Sb": [52.8, 52.8, 52.8], "B in the pure crystal": [33.0, 33.0, 33.0]}}}, "agreement": "At 300 K, 1e20 of these defects per cm³ lower the mean conductivity by 63% in r²SCAN, 65% in HSE06 and 64% in PBEsol. So the methods agree closely on the added resistivity, whose largest value is 1.06 times the smallest. Beside that of the B that it replaces, the guest's mean stiffness is 67% higher in r²SCAN, 64% higher in HSE06 and 60% higher in PBEsol. In every method the change of mass alone scatters more than that of the bonds. The lowest resonance is at 5.6 THz in r²SCAN, 5.7 THz in HSE06 and 5.4 THz in PBEsol.", "structure": {"host": {"cell_in_Å": {"r²SCAN": {"a": 3.613}, "HSE06": {"a": 3.597}, "PBEsol": {"a": 3.607}}, "sites_in_r²SCAN": [["B", "4a", 0.0, 0.0, 0.0], ["N", "4c", 0.25, 0.25, 0.25]], "starting_structure": "a measured one from the Crystallography Open Database"}, "the_guest's_place_in_r²SCAN_as_fractions_of_the_cell": [0.0, 0.0, 0.0], "nearby_atoms_in_r²SCAN_in_Å_from_the_guest_with_x_along_a_and_y_in_the_plane_of_a_and_b": [["Sb", 0.0, 0.0, 0.0], ["N", 1.08, 1.08, 1.08], ["N", -1.08, -1.08, 1.08], ["N", -1.08, 1.08, -1.08], ["N", 1.08, -1.08, -1.08], ["B", 1.89, 1.89, 0.0], ["B", -1.89, -1.89, 0.0], ["B", -1.89, 0.0, -1.89], ["B", 0.0, 1.89, -1.89], ["B", 1.89, 0.0, 1.89], ["B", 0.0, -1.89, 1.89], ["B", 1.89, -1.89, 0.0], ["B", 0.0, -1.89, -1.89], ["B", 1.89, 0.0, -1.89], ["B", -1.89, 1.89, 0.0], ["B", -1.89, 0.0, 1.89], ["B", 0.0, 1.89, 1.89]]}, "notes": {"on all the methods": ["These values are for this defect alone, spread at random, with no clusters or precipitates. The higher concentrations may be far more than the crystal can dissolve.", "A charged defect comes with free carriers or with other defects that balance its charge, and their own scattering is left out, as is any heat that carriers conduct. For a shallow dopant, the free carriers can scatter more than the dopant does.", "The charge's pull on the ions is included only within the supercell. In 16 tests in r²SCAN, carrying it on to 11 Å by Coulomb's law typically raised the added resistivity by about 10% (from −4 to +21%), so it's probably a little low here, unless other charges screen that pull. The rates at the lowest frequencies typically rose by half, and at most nearly threefold, while some others fell. In 56 more tests it moved the lowest resonance by over 10% in about a tenth, and at most by a factor of two.", "Spin–orbit coupling is left out.", "In r²SCAN, the added resistivity at 1e20 per cm³ changes by 1.7% without the finest mesh of wavevectors, by relaxation times, and by 0.78% if the second neighbours' own force constants come from the strain alone.", "In the small supercell, one k-point leaves a force of up to 0.19 eV/Å in r²SCAN on the structure that was relaxed with several. So the defect feels its periodic images strongly there, and the other methods' differences from r²SCAN are less sure.", "The pure crystal's own force constants and scattering rates were calculated once beforehand, in 86 core-hours, which the runs below leave out.", "VASP prints its BRMIX warning once in a charged cell's first, rough run, since that starts from neutral atoms' density. That one is harmless."]}, "run_times": ["r²SCAN relaxation in VASP (64 atoms): 251 s on 32 vCPUs (AMD EPYC).", "r²SCAN relaxation in VASP, 2 runs (64 to 216 atoms): 43 to 1,083 s each on 16 vCPUs (Intel Xeon).", "r²SCAN force constants in VASP, 2 runs (64 to 216 atoms): 350 to 1,898 s each on 16 vCPUs (AMD EPYC, Intel Xeon).", "the change in the force constants, and the supercell's stability, 4 runs: 1 to 2 s each on 4 vCPUs (AMD EPYC, Intel Xeon).", "the T-matrix, and the Boltzmann equation in phono3py, 3 runs: 305 to 345 s each on 16 vCPUs (AMD EPYC, Intel Xeon).", "the scattering's phase shifts, for any resonances, 3 runs: 67 to 90 s each on 16 vCPUs (AMD EPYC, Intel Xeon).", "HSE06 relaxation in VASP (64 atoms): 130 s on 16 vCPUs (AMD EPYC).", "HSE06 force constants in VASP (64 atoms): 668 s on 16 vCPUs (Intel Xeon).", "PBEsol relaxation in VASP (64 atoms): 56 s on 16 vCPUs (Intel Xeon).", "PBEsol force constants in VASP (64 atoms): 87 s on 16 vCPUs (AMD EPYC)."]}